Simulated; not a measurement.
{"formula": "C9H10Cl2N2", "space_group": "P-1", "property": "orbital make-up of the electronic states", "method": {"name": "r²SCAN+rVV10, with Löwdin's projections of the states", "program": "our DFT code", "known_error": "In our tests on 61 crystals, our DFT code and VASP agreed within 0.05 eV on a centre and 1 point on a share nine times in ten, but another choice of orbitals often changes a share by 10 to 60% of itself, and typically moves a centre by 0.1 eV, or by 0.3 for an early metal's d and 0.7 for a metal's p."}, "notes": ["Our DFT code projects the states on free atoms' orbitals, made orthogonal by Löwdin's method, and our own script averages over energy, so counts and shares are approximate.", "A shell's centre is the mean energy of the middle 80% of its filled states, over all its element's atoms, and its marks are the means around their 10% and 90% points. Its count includes its share of the bonds, so a formally empty shell has one too.", "Energies are from the valence-band top, and states are counted down to −12 eV. A shell may have gaps between its marks, so its centre is a mean and needn't be a level. Weight in a distant band can pull a mark far out, and the centre too.", "The shares of the highest filled and the lowest empty state are means over any states that are degenerate with them. Those within 0.3 eV can differ, since a flatter band nearby can outweigh that state.", "The rest of the states lies in shells that aren't named, such as most elements' outer s, or in no orbital, as between the atoms.", "The remaining notes are on the crystal's structure and ground state.", "In a crystal of molecules, the gap in r²SCAN+rVV10 was typically 35 to 45% narrower than by G₀W₀ in our tests."], "caution": "Some of these results are doubtful; see the notes after them.", "values": {"filled_shells": {"C 2p": {"electrons_per_atom": 2.8, "centre_eV": -5.13, "lower_mark_eV": -10.0, "upper_mark_eV": -1.3}, "H 1s": {"electrons_per_atom": 0.6, "centre_eV": -6.29, "lower_mark_eV": -10.1, "upper_mark_eV": -3.4}, "N 2p": {"electrons_per_atom": 3.7, "centre_eV": -7.28, "lower_mark_eV": -10.4, "upper_mark_eV": -2.7}, "Cl 3p": {"electrons_per_atom": 5.7, "centre_eV": -0.74, "lower_mark_eV": -1.4, "upper_mark_eV": -0.4}}, "shares_within_0.3_eV_of_the_valence_band_top_percent": {"Cl 3p": 49, "C 2p": 44, "N 2p": 6, "the rest": 1}, "shares_within_0.3_eV_of_the_conduction_band_bottom_percent": {"C 2p": 81, "N 2p": 14, "Cl 3p": 1, "H 1s": 1, "the rest": 3}, "shares_of_the_highest_filled_state_percent": {"C 2p": 55, "Cl 3p": 37, "N 2p": 8, "the rest": 1}, "shares_of_the_lowest_empty_state_percent": {"C 2p": 82, "N 2p": 15, "H 1s": 1, "the rest": 3}}, "structure": {"cell": {"a": 7.951, "b": 8.223, "c": 8.37, "alpha": 74.52, "beta": 78.67, "gamma": 61.43}, "sites": [["C", "2i", 0.0257, 0.2221, 0.3371], ["C", "2i", 0.0769, 0.902, 0.2376], ["C", "2i", 0.0601, 0.2576, 0.8588], ["C", "2i", 0.096, 0.7428, 0.1878], ["C", "2i", 0.1066, 0.9388, 0.7618], ["C", "2i", 0.1296, 0.7793, 0.7101], ["C", "2i", 0.2081, 0.0653, 0.3351], ["C", "2i", 0.2334, 0.908, 0.2865], ["C", "2i", 0.2363, 0.0975, 0.8586], ["H", "2i", -0.0076, 0.6557, 0.6215], ["H", "2i", 0.049, 0.3775, 0.8983], ["H", "2i", 0.235, 0.6201, 0.1858], ["H", "2i", 0.3265, 0.0712, 0.3745], ["H", "2i", 0.3145, 0.5271, 0.6371], ["H", "2i", 0.3733, 0.7865, 0.2858], ["H", "2i", 0.3632, 0.0865, 0.899], ["H", "2i", 0.3532, 0.5335, 0.8249], ["H", "2i", 0.388, 0.8278, 0.8334], ["H", "2i", 0.4289, 0.6505, 0.6439], ["N", "2i", 0.2552, 0.9466, 0.8125], ["N", "2i", 0.3161, 0.6176, 0.705], ["Cl", "2i", 0.3375, 0.3432, 0.5027], ["Cl", "2i", 0.3774, 0.3402, 0.0351]], "relaxed_in": "r²SCAN+rVV10", "starting_structure": "a measured one from the Crystallography Open Database"}, "ground_state": {"method": "r²SCAN+rVV10", "program": "our DFT code", "energy_above_hull_meV_per_atom": 193, "magnetic_order": "none"}, "notes_on_the_results": {"notes": ["What a shell has below the lowest energy that is counted, as in the 2s bands of N, O and F, is left out, so its count can be short. That limit may run through a band here, so the marks and centres of C 2p, H 1s and N 2p may depend on it.", "The remaining notes are on the crystal's structure and ground state.", "Its volume ends 6% smaller than in the measured structure from which it began. The calculation leaves out thermal and zero-point expansion."]}, "run_times": {"this_property": ["Our DFT code, r²SCAN+rVV10 single point with density of states (46 atoms, 48 k-points, 448-point k-mesh for the density of states): 70 s on 16 vCPUs (AMD EPYC)."]}}